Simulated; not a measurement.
{"formula": "Tl3BiCl6", "space_group": "P4_2/m", "property": "electric field gradients and quadrupole couplings", "method": {"name": "r²SCAN+rVV10", "program": "dft", "known_error": "In our tests on 74 crystals, 83 quadrupole couplings of various elements lay typically 10% from the measured ones, and within 25% four times in five, though small ones can be far off."}, "notes": ["The gradients are for atoms at rest. Vzz is the tensor's principal value of largest size. A coupling is the size of eQVzz/h, for the isotope's tabulated quadrupole moment Q (Stone, IAEA, INDC(NDS)-0833, 2021, and for Bi arXiv:2503.19488). A site's number counts its element's sites in the structure's order. The gradients are calculated with harder PAW data than usual, which can change the gradients at elements other than Bi by about a tenth.", "Spin–orbit coupling is left out, which can move the gradients at and beside Tl and Bi. In our tests it moved some heavy elements' by next to nothing, and Bi's in Bi₂Se₃ by over half.", "The remaining notes are on the crystal's structure and ground state.", "Without spin–orbit coupling, the gap in r²SCAN+rVV10 of a compound of Pb, Bi or Po can be far wider than the real one, as it is in PbTe and Bi₂Te₃.", "With spin–orbit coupling a gap in r²SCAN+rVV10 is usually too narrow, so it needn't be nearer the real one than the gap without."], "caution": "Some of these results are doubtful; see the notes after them.", "values": {"sites": {"Tl1": {"Vzz_1e21_V_per_m2": 0.96, "asymmetry": 0.67}, "Tl2": {"Vzz_1e21_V_per_m2": 7.21, "asymmetry": 0.87}, "Bi": {"Vzz_1e21_V_per_m2": -2.89, "asymmetry": 0.85, "Vzz_axis": "at right angles to c", "isotope": "209Bi", "quadrupole_coupling_size_MHz": 29.5, "highest_NQR_line_MHz": 4.62}, "Cl1": {"Vzz_1e21_V_per_m2": 9.2, "asymmetry": 0.03, "isotope": "35Cl", "quadrupole_coupling_size_MHz": 18.2, "highest_NQR_line_MHz": 9.08}, "Cl2": {"Vzz_1e21_V_per_m2": 7.97, "asymmetry": 0.29, "isotope": "35Cl", "quadrupole_coupling_size_MHz": 15.7, "highest_NQR_line_MHz": 7.98}}}, "structure": {"cell": {"a": 8.875, "c": 7.368}, "sites": [["Tl", "2a", 0, 0, 0], ["Tl", "4j", 0.4166, 0.2327, 0], ["Bi", "2c", 0, 0.5, 0], ["Cl", "4j", 0.2982, 0.5659, 0], ["Cl", "8k", 0.0676, 0.294, 0.2573]], "relaxed_in": "r²SCAN+rVV10", "starting_structure": "a calculated one from the Materials Project"}, "ground_state": {"method": "r²SCAN+rVV10", "program": "dft", "energy_above_hull_meV_per_atom": 11, "magnetic_order": "none"}, "notes_on_the_results": {"notes": ["By Löwdin's projections, Bi's p orbital along the axis of Vzz holds 0.62 electrons, and the two across it 0.61 each on average. These counts move charge from anions to cations, so they compare only between sites with like neighbours, and to about 0.03 electron. In our tests an imbalance of under 0.2 electron followed the gradient poorly.", "Where the asymmetry is near 1, Vzz's sign and axis say little."]}, "run_times": {"this_property": ["r²SCAN+rVV10 single point with electric field gradients (20 atoms, 72 k-points, 800 eV cutoff): 25 s on 16 vCPUs (AMD EPYC).", "r²SCAN+rVV10 single point (20 atoms, 72 k-points): 13 s on 16 vCPUs (AMD EPYC).", "Together these used 10 vCPU-minutes."]}}